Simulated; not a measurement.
{"formula": "Ag3HS2", "space_group": "R-3m", "property": "effective masses", "method": {"name": "r²SCAN without spin–orbit coupling or phonons, as the bare bands' conductivity masses, averaged over each edge's carriers at 300 K", "program": "The DFT code and BoltzTraP2 26.3.1", "known_error": "In our tests against HSE06 with spin–orbit coupling, r²SCAN's mean masses were 8% off for the electrons of 12 semiconductors and 13% off for the holes of nine, which were mostly too light."}, "notes": ["A carrier's mass is the harmonic mean over directions.", "The distance to the next band is the least at one k-point, among the states within 0.1 eV of the edge.", "Coordinates of k are in the reciprocal axes of the conventional cell.", "The remaining notes are on the crystal's structure and ground state.", "r²SCAN puts Cu's and Ag's filled d levels too high, so such a compound's gap is typically 0.6 to 1.1 eV too narrow, and can close."], "values": {"electron_mass_mₑ": 0.41, "electron_masses_by_direction_mₑ": {"in the ab plane": 0.42, "along c": 0.38}, "electron_density_of_states_mass_mₑ": 0.4, "effective_density_of_conduction_states_at_300_K_per_cm3": 6.3e+18, "conduction_bottom_at": "Γ", "distance_to_the_next_conduction_band_eV": 0.76, "hole_mass_mₑ": 0.73, "hole_masses_by_direction_mₑ": {"in the ab plane": 3.2, "along c": 0.29}, "hole_density_of_states_mass_mₑ": 4.1, "effective_density_of_valence_states_at_300_K_per_cm3": 2.1e+20, "valence_top_at": "near k = (0, 0.04, 1.02)", "distance_to_the_next_valence_band_eV": 0.0}, "structure": {"cell": {"a": 7.649, "c": 7.308}, "sites": [["Ag", "9d", 0.5, 0, 0.5], ["H", "3b", 0, 0, 0.5], ["S", "6c", 0, 0, 0.2793]], "relaxed_in": "r²SCAN", "starting_structure": "a calculated one, made by putting other elements into a structure from the Materials Project or the Crystallography Open Database and relaxing it with the learned potential PET-OMat"}, "ground_state": {"method": "r²SCAN", "program": "dft", "energy_above_hull_meV_per_atom": 31, "magnetic_order": "none"}, "run_times": {"this_property": ["r²SCAN single point with band energies, 5 runs (6 atoms, 100 k-points): from 5 s (bands at 1 k-point) to 13 s (bands at 248 k-points) on 4 vCPUs, summing to 49 s.", "r²SCAN single point with band energies, 2 runs (6 atoms, 100 k-points, bands at 320 k-points): 5 to 14 s each on 16 vCPUs (Intel Xeon).", "BoltzTraP2, band interpolation and Boltzmann transport (6 atoms, 3 bands, 693 irreducible k-points): 65 s on 4 vCPUs (AMD EPYC).", "Together these used 13 vCPU-minutes."]}}